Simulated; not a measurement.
{"formula": "YScInGa", "space_group": "P4mm", "property": "orbital make-up of the electronic states", "method": {"name": "r²SCAN, with Löwdin's projections of the states", "program": "our DFT code", "known_error": "In our tests on 61 crystals, our DFT code and VASP agreed within 0.05 eV on a centre and 1 point on a share nine times in ten, but another choice of orbitals often changes a share by 10 to 60% of itself, and typically moves a centre by 0.1 eV, or by 0.3 for an early metal's d and 0.7 for a metal's p."}, "notes": ["Our DFT code projects the states on free atoms' orbitals, made orthogonal by Löwdin's method, and our own script averages over energy, so counts and shares are approximate.", "A shell's centre is the mean energy of the middle 80% of its filled states, over all its element's atoms, and its marks are the means around their 10% and 90% points. Its count includes its share of the bonds, so a formally empty shell has one too.", "Energies are from the Fermi level, and states are counted down to −17 eV. A shell may have gaps between its marks, so its centre is a mean and needn't be a level. Weight in a distant band can pull a mark far out, and the centre too.", "Densities of states are of both spins, and are converged to about 5%, except beside narrow peaks and in dips. Those at the Fermi level are averaged over about 0.1 eV, so beside a steep edge they take in its tail.", "The rest of the states lies in shells that aren't named, such as most elements' outer s, or in no orbital, as between the atoms. Most metals' empty p shells aren't projected on, so their neighbours' counts and shares take in part of that weight.", "The d shells of Y and Sc are wide enough to take in part of the neighbours' states, so their weight in the filled states and at the Fermi level can be too high.", "These states are calculated without spin–orbit coupling, which would split In 5p."], "structure": {"cell": {"a": 3.529, "c": 7.228}, "sites": [["Y", "1a", 0, 0, 0], ["Sc", "1a", 0, 0, 0.4678], ["In", "1b", 0.5, 0.5, 0.7144], ["Ga", "1b", 0.5, 0.5, 0.2548]], "relaxed_in": "r²SCAN", "starting_structure": "a calculated one from the Alexandria database"}, "values": {"filled_shells": {"Y 4d": {"electrons_per_atom": 2.2, "centre_eV": -2.16, "lower_mark_eV": -6.1, "upper_mark_eV": -0.3}, "Sc 3d": {"electrons_per_atom": 1.9, "centre_eV": -1.83, "lower_mark_eV": -5.5, "upper_mark_eV": -0.3}, "In 5s": {"electrons_per_atom": 1.2, "centre_eV": -6.05, "lower_mark_eV": -7.9, "upper_mark_eV": -3.0}, "In 5p": {"electrons_per_atom": 2.3, "centre_eV": -2.58, "lower_mark_eV": -6.2, "upper_mark_eV": -0.8}, "Ga 4s": {"electrons_per_atom": 1.2, "centre_eV": -6.63, "lower_mark_eV": -8.1, "upper_mark_eV": -3.7}, "Ga 4p": {"electrons_per_atom": 2.3, "centre_eV": -2.43, "lower_mark_eV": -5.6, "upper_mark_eV": -0.8}}, "states_at_the_fermi_level_per_eV_per_atom": 0.55, "mean_states_per_eV_per_atom_in_ranges_from_the_fermi_level": {"−1.5 to 0 eV": 0.5, "−0.3 to 0 eV": 0.51, "0 to 0.3 eV": 0.47, "0 to 1.5 eV": 1.03}, "shares_at_the_fermi_level_percent": {"Y 4d": 35, "Sc 3d": 35, "In 5p": 10, "Ga 4p": 9, "Ga 4s": 2, "In 5s": 2, "the rest": 7}, "states_at_the_fermi_level_per_eV_per_atom_of_its_element": {"Y 4d": 0.77, "Sc 3d": 0.76, "In 5s": 0.047, "In 5p": 0.21, "Ga 4s": 0.055, "Ga 4p": 0.21}}, "ground_state": {"method": "r²SCAN", "program": "our DFT code", "energy_above_hull_meV_per_atom": 86, "magnetic_order": "none"}, "notes_on_the_results": {"notes": ["Within 1.5 eV of the Fermi level the density of states, per eV and atom and averaged over about 0.1 eV, is highest (1.85) at +0.80 eV. It stays above half of that from +0.43 to +1.13 eV. Within 1.5 eV of the Fermi level it is lowest (0.42) at +0.15 eV."]}, "run_times": {"this_property": ["Our DFT code, r²SCAN single point with density of states (4 atoms, 500 k-points, 3,249-point k-mesh for the density of states): 31 s on 4 vCPUs (AMD EPYC)."]}}